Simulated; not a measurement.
{"formula": "Hg3AsS4Br", "space_group": "P6_3mc", "property": "Raman spectrum", "method": {"name": "harmonic modes at Γ, from force constants, Born charges and Raman tensors by perturbation theory in r²SCAN, with Placzek's formula for a powder's areas at 532 nm and 300 K, off resonance", "program": "The DFT code, with our own scripts for the modes, their symmetries and their areas", "known_error": "In our tests on 40 insulators, half of 110 measured Raman lines were met within 1.4%, and nine in ten within 7%; the line of largest area was the one that is measured strongest in 8 of 10 crystals (whose spectra we took from memory), and no efficiency was set against a measured one."}, "notes": ["Strongest means of largest area. Widths aren't calculated, and a narrow line may stand taller.", "Only a few kinds of bond are examined in naming a mode's motion, so it may also stretch others.", "Polar modes are given at their transverse frequencies, with only the Raman area that is scattered within about 15 cm⁻¹ of those. Their longitudinal and oblique waves scatter at other frequencies, and are left out of the lines, the total and the shares.", "The values leave out spin–orbit coupling.", "The remaining notes are on the crystal's structure and ground state.", "The gap in r²SCAN is typically 20 to 30% too narrow, by our tests."], "caution": "Some of these results are doubtful; see the notes after them.", "values": {"lines_allowed_by_symmetry": 23, "strongest_line_cm-1": 255, "strongest_line_percent_of_area": 44, "strongest_line_efficiency_1e-9_per_cm_per_sr": 2800, "total_efficiency_1e-9_per_cm_per_sr": 6400, "lines": [{"frequency_cm-1": 21, "symmetry": "E2", "area_percent_of_strongest": null, "kinetic_energy_and_motion": "Hg 94%"}, {"frequency_cm-1": 26, "symmetry": "E1", "area_percent_of_strongest": null, "kinetic_energy_and_motion": "Hg 97%"}, {"frequency_cm-1": 32, "symmetry": "E2", "area_percent_of_strongest": null, "kinetic_energy_and_motion": "Hg 85%"}, {"frequency_cm-1": 53, "symmetry": "E2", "area_percent_of_strongest": "<1", "kinetic_energy_and_motion": "Hg 83%"}, {"frequency_cm-1": 55, "symmetry": "E1", "area_percent_of_strongest": 9, "kinetic_energy_and_motion": "Hg 87%"}, {"frequency_cm-1": 63, "symmetry": "E2", "area_percent_of_strongest": 7, "kinetic_energy_and_motion": "Br 83%"}, {"frequency_cm-1": 66, "symmetry": "E1", "area_percent_of_strongest": 4, "kinetic_energy_and_motion": "Br 86%"}, {"frequency_cm-1": 67, "symmetry": "A1", "area_percent_of_strongest": 2, "kinetic_energy_and_motion": "Hg 55%, As 19%"}, {"frequency_cm-1": 88, "symmetry": "E1", "area_percent_of_strongest": 18, "kinetic_energy_and_motion": "As 44%, S 28%, Hg 25%"}, {"frequency_cm-1": 90, "symmetry": "A1", "area_percent_of_strongest": 8, "kinetic_energy_and_motion": "Hg 66%, As 16%"}, {"frequency_cm-1": 91, "symmetry": "E2", "area_percent_of_strongest": 2, "kinetic_energy_and_motion": "As 43%, S 27%, Hg 17%"}, {"frequency_cm-1": 100, "symmetry": "A1", "area_percent_of_strongest": 16, "kinetic_energy_and_motion": "Br 69%, As 21%"}, {"frequency_cm-1": 197, "symmetry": "E2", "area_percent_of_strongest": "<1", "kinetic_energy_and_motion": "S 92%"}, {"frequency_cm-1": 198, "symmetry": "E1", "area_percent_of_strongest": "<1", "kinetic_energy_and_motion": "S 91%"}, {"frequency_cm-1": 255, "symmetry": "A1", "area_percent_of_strongest": 100, "kinetic_energy_and_motion": "S 97%"}, {"frequency_cm-1": 259, "symmetry": "E2", "area_percent_of_strongest": 1, "kinetic_energy_and_motion": "S 88%"}, {"frequency_cm-1": 259, "symmetry": "E1", "area_percent_of_strongest": 2, "kinetic_energy_and_motion": "S 85%"}, {"frequency_cm-1": 277, "symmetry": "A1", "area_percent_of_strongest": 1, "kinetic_energy_and_motion": "S 81%"}, {"frequency_cm-1": 278, "symmetry": "E1", "area_percent_of_strongest": 4, "kinetic_energy_and_motion": "S 99%"}, {"frequency_cm-1": 280, "symmetry": "E2", "area_percent_of_strongest": 1, "kinetic_energy_and_motion": "S 98%"}, {"frequency_cm-1": 312, "symmetry": "E2", "area_percent_of_strongest": 5, "kinetic_energy_and_motion": "S 68%, As 32%; stretches As–S"}, {"frequency_cm-1": 316, "symmetry": "E1", "area_percent_of_strongest": 34, "kinetic_energy_and_motion": "S 70%, As 30%; stretches As–S"}, {"frequency_cm-1": 382, "symmetry": "A1", "area_percent_of_strongest": 12, "kinetic_energy_and_motion": "S 75%, As 25%; stretches As–S"}], "optical_modes_by_where_symmetry_allows_them": {"Raman": "9E2", "Raman and infrared": "6A1 + 8E1", "neither Raman nor infrared": "2A2 + 7B1 + 2B2"}, "mean_electronic_permittivity": 6.56}, "structure": {"cell": {"a": 7.505, "c": 9.626}, "sites": [["Hg", "6c", 0.496, 0.504, 0], ["As", "2a", 0, 0, 0.0128], ["S", "2b", "1/3", "2/3", 0.1328], ["S", "6c", 0.1492, 0.8508, 0.3874], ["Br", "2b", "1/3", "2/3", 0.7174]], "relaxed_in": "r²SCAN", "starting_structure": "a measured one from the Crystallography Open Database"}, "ground_state": {"method": "r²SCAN", "program": "dft", "energy_above_hull_meV_per_atom": 8, "magnetic_order": "none"}, "notes_on_the_results": {"notes": ["Its lines under 50 cm⁻¹ aren't counted among the strongest, in the shares or in the efficiencies. They lie close to the laser's own line, and their areas go nearly as the inverse square of an unsure frequency. As calculated, and in percent of the strongest line above 50 cm⁻¹, those areas are 12 at 21, 11 at 26 and 54 at 32 cm⁻¹.", "In the vibration at 255 cm⁻¹, with the largest move of an atom taken as 0.1 Å, the first-order changes of length include +0.03 to +0.06 Å for Hg–S (2.47 to 2.55 Å long, and changing most at 2.47).", "For the three strongest lines above 50 cm⁻¹, the sites with at least 15% of the kinetic energy are: S1 (56%) and S2 (40%) in the A1 line at 255 cm⁻¹; S2 (66%) and As (30%) in the E1 line at 316 cm⁻¹; As (44%), S2 (28%) and Hg (25%) in the E1 line at 88 cm⁻¹. An element's sites are numbered in the structure's order.", "With a least direct gap of only 2.01 eV in r²SCAN, the Raman strengths are rough, and in our test a gap of 1.2 eV gave ZnO the wrong strongest line. They grow fast as a gap narrows, so any error in the gap shows in them, and a laser of 2.33 eV that is near the real gap, or above it, gives other strengths, by resonance.", "A separate calculation of its harmonic spectrum, by frozen waves, found no imaginary mode at its own wavevectors."]}, "run_times": {"this_property": ["r²SCAN DFPT Γ-point phonons, permittivity and Born charges with their ground state (18 atoms, 48 k-points, further k-points of its own for the field's response): 91 s on 16 vCPUs (AMD EPYC).", "r²SCAN DFPT Raman tensors and χ⁽²⁾ with their ground state (18 atoms, 3×3×3 k-mesh, 100-point k-mesh for the density and further k-points of its own for the field's response): 9.2 min on 16 vCPUs (Intel Xeon).", "Together these used 2.8 vCPU-hours."]}}